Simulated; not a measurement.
{"formula": "SrSiO3", "space_group": "Pm-3m", "property": "effective masses", "method": {"name": "r²SCAN without spin–orbit coupling or phonons, as the bare bands' conductivity masses, averaged over each edge's carriers at 300 K", "program": "The DFT code and BoltzTraP2 26.3.1", "known_error": "In our tests against HSE06 with spin–orbit coupling, r²SCAN's mean masses were 8% off for the electrons of 12 semiconductors and 13% off for the holes of nine, which were mostly too light."}, "notes": ["The distance to the next band is the least at one k-point, among the states within 0.1 eV of the edge.", "The remaining notes are on the crystal's structure and ground state.", "The gap in r²SCAN is typically 20 to 30% too narrow, by our tests."], "caution": "The crystal's structure or ground state is in some doubt; see the notes after the results.", "structure": {"cell": {"a": 3.658}, "sites": [["Sr", "1a", 0, 0, 0], ["Si", "1b", 0.5, 0.5, 0.5], ["O", "3c", 0, 0.5, 0.5]], "relaxed_in": "r²SCAN", "starting_structure": "a calculated one from the Materials Project"}, "values": {"electron_mass_mₑ": 0.34, "electron_density_of_states_mass_mₑ": 0.34, "effective_density_of_conduction_states_at_300_K_per_cm3": 5e+18, "conduction_bottom_at": "Γ", "distance_to_the_next_conduction_band_eV": 2.62, "hole_mass_mₑ": 1.6, "hole_density_of_states_mass_mₑ": 4.3, "effective_density_of_valence_states_at_300_K_per_cm3": 2.2e+20, "valence_top_at": "R", "distance_to_the_next_valence_band_eV": 0.0}, "ground_state": {"method": "r²SCAN", "program": "dft", "energy_above_hull_meV_per_atom": 278, "magnetic_order": "none"}, "notes_on_the_results": {"notes": ["Three bands meet at the valence top.", "The remaining notes are on the crystal's structure and ground state.", "The crystal lies 278 meV per atom above another structure of this formula, a measured one (COD 2006166) in space group C2/c."]}, "run_times": {"this_property": ["r²SCAN single point with band energies, 7 runs (5 atoms, 256 k-points): from 2 s (bands at 3 k-points) to 7 s (bands at 320 k-points) on 4 vCPUs (Intel Xeon), summing to 27 s.", "BoltzTraP2, band interpolation and Boltzmann transport (5 atoms, 4 bands, 291 irreducible k-points): 53 s on 4 vCPUs (AMD EPYC).", "Together these used 5.3 vCPU-minutes."]}}